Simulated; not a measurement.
{"formula": "Cd2SnSiP4", "space_group": "I-4", "property": "quasiparticle band gap", "method": {"name": "G₀W₀ from r²SCAN, without phonons or spin–orbit coupling, but for the values that name the coupling", "program": "dft", "known_error": "In our tests on 16 semiconductors with heavy atoms, none an oxide, G₀W₀ from r²SCAN missed the measured band gap by 0.2 eV on average without spin–orbit coupling, and by 0.13 with it."}, "notes": ["Those differ slightly, which adds to the error of any difference between the runs, and can by itself fail a check.", "For the gap with spin–orbit coupling, each band edge is moved as the coupling moves it in r²SCAN.", "The DFT code gives the quasiparticle levels, and our own scripts extrapolate them in plane waves and k-points and interpolate them onto a denser mesh of k-points."], "values": {"band_gap_eV": 1.96, "gap_type": "direct", "valence_top_at": "Γ", "conduction_bottom_at": "Γ", "least_direct_gap_eV": 1.96, "numerical_error_eV": 0.06, "quasiparticle_weight_at_valence_top": 0.76, "quasiparticle_weight_at_conduction_bottom": 0.78, "gap_between_the_same_states_in_r²SCAN_eV": 1.58, "gap_between_the_same_states_with_bare_exchange_eV": 7.1, "band_gap_with_spin_orbit_eV": 1.95, "least_direct_gap_with_spin_orbit_eV": 1.95}, "structure": {"cell": {"a": 5.81, "c": 11.054}, "sites": [["Cd", "2a", 0, 0, 0], ["Cd", "2c", 0, 0.5, 0.25], ["Sn", "2b", 0, 0, 0.5], ["Si", "2d", 0, 0.5, 0.75], ["P", "8g", 0.2231, 0.2709, 0.6338]], "relaxed_in": "r²SCAN", "starting_structure": "a calculated one, made by putting other elements into a structure from the Materials Project or the Crystallography Open Database and relaxing it with the learned potential PET-OMat"}, "ground_state": {"method": "r²SCAN", "program": "dft", "energy_above_hull_meV_per_atom": 4, "band_gap_eV": 1.58, "band_gap_with_spin_orbit_eV": 1.57, "magnetic_order": "none"}, "notes_on_the_results": {"notes": ["On 32 k-points, with the screening and the empty bands cut off at 100 eV, G₀W₀'s gap is an unconverged 1.96 eV. Extrapolating the mesh, from 16 and 32 points, changes that by +0.03 eV. Extrapolating the basis, by runs with harder PAW files and cutoffs of up to 260 eV on a coarser mesh, and by a remainder that is fitted to higher cutoffs in small cells, changes it by −0.04 eV. The numerical error is about ±0.06 eV, mostly from the basis.", "Spin–orbit coupling changes r²SCAN's gap by under 0.02 eV."]}, "run_times": {"this_property": ["G₀W₀@r²SCAN quasiparticle energies with their ground state, 3 runs (8 atoms, 463 bands, 100 eV screening cutoff): from 10 s (4 k-points) to 42 s (32 k-points) on 4 vCPUs (AMD EPYC), summing to 73 s.", "G₀W₀@r²SCAN quasiparticle energies with their ground state, 3 runs (8 atoms, 4 k-points): from 54 s (499 bands, 105 eV screening cutoff) to 20 min (1,819 bands, 260 eV screening cutoff) on 4 vCPUs (AMD EPYC), summing to 23 min.", "r²SCAN single point with band energies (8 atoms, 4×4×4 k-mesh, bands at 6 k-points): 11 s on 4 vCPUs (AMD EPYC).", "r²SCAN+SOC single point with band energies (8 atoms, 4×4×4 k-mesh, with a search for the band edges over many further k-points): 9 s on 16 vCPUs (AMD EPYC).", "Together these used 1.7 vCPU-hours."]}}